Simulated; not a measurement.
{"formula": "HgMn4PaS8", "space_group": "R3m", "property": "relaxed structure and formation energy", "method": {"name": "r²SCAN", "program": "dft", "known_error": "On compounds of Pa to Cm in our tests, with or without rVV10, it missed over 50 measured formation enthalpies by 0.07 to 0.08 eV per atom and 147 volumes by 2.2% on average. Its competing phases and elements may have used any of our builds. Put on one zero, their energies agreed within 0.13 meV per atom in nine of ten, but about one magnetic run in fifty ended in another state."}, "notes": ["A learned potential took the relaxation's first steps, and DFT finished it. No distortion of lower symmetry was looked for, except any that an order of spins or orbitals brings, so the crystal may be unstable against one.", "The values with spin–orbit coupling rest on a further run, with no atom moved and the spins started along c. All the others leave it out. With Pa to Cm we haven't tested the coupling's effect on the formation energy against measurement, and it can differ much between functionals and between programs.", "The hull is built from a list of measured and predicted phases of these elements, in the same method. Most of those were relaxed by a learned potential and then loosely by DFT, which in a few left the potential's cell as it was.", "In our tests the cohesive energies of 22 transition metals missed by 0.4 eV per atom on average, and a compound carries its elements' errors in proportion.", "In our tests the cohesive energies of Th to Cm missed by up to 1 eV per atom.", "The states at the Fermi level are averaged over about 0.1 eV.", "A label such as Mn1 counts that element's sites, in the structure's order.", "Our list of phases has no other structure of this formula, so none was compared.", "Few compounds of Pa have been made, so a missing competing phase is likelier than usual.", "Protactinium has no stable isotope, so this crystal is radioactive.", "Without a U, r²SCAN can turn an insulating sulfide or selenide with moments into a metal, as r²SCAN did GaV₄S₈ in our tests, though most such metals had no gap in HSE06 either.", "r²SCAN can give a metal moments that are too large, or that the real one lacks, and can choose the wrong order."], "structure": {"cell": {"a": 7.447, "c": 18.749}, "sites": [["Hg", "3a", 0, 0, 0], ["Mn", "3a", 0, 0, 0.2747], ["Mn", "9b", 0.1635, 0.8365, 0.4739], ["Pa", "3a", 0, 0, 0.6415], ["S", "3a", 0, 0, 0.4039], ["S", "3a", 0, 0, 0.87], ["S", "9b", 0.1584, 0.8416, 0.7319], ["S", "9b", 0.1706, 0.8294, 0.2209]], "relaxed_in": "r²SCAN", "before_relaxation": {"source": "a calculated one from the Alexandria database", "space_group": "R3m", "cell": {"a": 7.497, "c": 18.73}, "sites": [["Hg", "3a", 0, 0, 0], ["Mn", "3a", 0, 0, 0.2723], ["Mn", "9b", 0.165, 0.835, 0.472], ["Pa", "3a", 0, 0, 0.6403], ["S", "3a", 0, 0, 0.4025], ["S", "3a", 0, 0, 0.8684], ["S", "9b", 0.1571, 0.8429, 0.7319], ["S", "9b", 0.1709, 0.8291, 0.2194]]}}, "values": {"formation_energy_eV_per_atom": -1.087, "energy_above_hull_meV_per_atom": 33, "cohesive_energy_eV_per_atom": 4.19, "band_gap_eV": 0.0, "states_at_fermi_level_per_eV_per_atom": 0.3, "unenhanced_sommerfeld_coefficient_mJ_per_K2_per_mol_of_atoms": 0.7, "density_g_per_cm3": 5.02, "volume_Å3_per_atom": 21.44, "magnetic_order": "ferrimagnetic", "kind_of_order_is_decided_in_this_method": true, "net_moment_μB_per_formula_unit": 9.0, "formation_energy_with_spin_orbit_eV_per_atom": -1.094, "band_gap_with_spin_orbit_eV": 0.0, "states_at_fermi_level_with_spin_orbit_per_eV_per_atom": 0.3, "dimensions_of_bonding": 3, "is_polar": true, "nearest_neighbours_Å": {"Mn–S": 2.42, "Hg–S": 2.44, "Pa–S": 2.65}, "neighbours": {"Hg": "4 S (1 at 2.44 and 3 at 2.57 Å) [HgS₄ tetrahedron, angles 99 to 118°]", "Mn1": "4 S at 2.42 Å [MnS₄ tetrahedron, angles 104 to 115°]", "Mn2": "6 S at 2.48 to 2.59 Å [MnS₆ octahedron, angles 82 to 96°]", "Pa": "6 S (3 at 2.65 and 3 at 2.66 Å) [PaS₆ octahedron, angles 84 to 95°]", "S1": "4 Mn (1 at 2.42 and 3 at 2.48 Å)", "S2": "1 Hg at 2.44 Å and 3 Mn at 2.49 Å", "S3": "2 Mn at 2.55 Å, 1 Hg at 2.57 Å and 1 Pa at 2.65 Å", "S4": "3 Mn (1 at 2.42 and 2 at 2.59 Å) and 1 Pa at 2.66 Å"}, "shortest_distances_of_other_pairs_Å": {"Mn–Mn": 3.65, "Mn–Pa": 3.79}, "lowest_mixture_of_other_formulas": [{"formula": "MnS", "space_group": "F-43m", "share_of_atoms": 0.5, "formation_energy_eV_per_atom": -1.12, "structure_is_from": "the Materials Project"}, {"formula": "Pa2S5", "space_group": "C2/c", "share_of_atoms": 0.25, "formation_energy_eV_per_atom": -1.766, "structure_is_from": "Alexandria"}, {"formula": "HgS", "space_group": "P3_221", "share_of_atoms": 0.143, "formation_energy_eV_per_atom": -0.24, "structure_is_from": "the Materials Project"}, {"formula": "MnS2", "space_group": "P-3m1", "share_of_atoms": 0.107, "formation_energy_eV_per_atom": -0.782, "structure_is_by_analogy": true}], "energy_above_that_mixture_meV_per_atom": 33}, "notes_on_the_results": {"notes": ["Through its 4 S, Hg shares corners with 9 Mn and 3 Pa. Through its 4 S, Mn1 shares corners with 9 Mn (Mn–S–Mn 122 to 128°) and 3 Pa. Through its 6 S, Mn2 shares edges with 4 Mn and 2 Pa, and corners with 3 Hg and 3 Mn (Mn–S–Mn 122 to 128°). Through its 6 S, Pa shares edges with 6 Mn, and corners with 3 Hg and 3 Mn.", "The formation energy is relative to solid Hg, antiferromagnetic δ-Mn (lower in r²SCAN than its usual form), tetragonal Pa and orthorhombic S₈.", "The MnS in the mixture lies 45 meV per atom below its usual form, which is in space group Fm-3m (COD 9008675)."]}, "run_times": {"relaxation_and_ground_state": ["The learned potential PET-OMat, first guess at the structure, which DFT may not use (14 atoms): 9 s on 4 vCPUs (AMD EPYC).", "r²SCAN single point, 4 runs (14 atoms, spin-polarised): from 9 s (3×3×3 k-mesh) to 16 s (128 k-points, light settings) on 4 vCPUs (AMD EPYC), summing to 56 s.", "r²SCAN single point, 10 runs (spin-polarised): from 11 s (14 atoms, 5×5×5 k-mesh, light settings) to 34 s (14 atoms, 7×7×7 k-mesh) on 16 vCPUs, summing to 3.1 min.", "r²SCAN relaxation, 3 runs (spin-polarised): from 18 s (14 atoms, 5×5×5 k-mesh, 6 steps) to 38 s (28 atoms, 64 k-points, 5 steps) on 16 vCPUs, summing to 82 s.", "r²SCAN single point with band energies, 2 runs (14 atoms, 400 k-points, spin-polarised): 25 s (bands at 3 k-points) and 66 s (bands at 101 k-points) on 16 vCPUs (Intel Xeon).", "r²SCAN single point with density of states (14 atoms, 4×4×4 k-mesh, 8×8×8 k-mesh for the density of states, spin-polarised): 12 s on 16 vCPUs (AMD EPYC).", "r²SCAN+SOC single point with density of states (14 atoms, 4×4×4 k-mesh, 8×8×8 k-mesh for the density of states): 28 s on 16 vCPUs (AMD EPYC).", "Together these used 1.9 vCPU-hours."]}}